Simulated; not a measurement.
{"formula": "AgPdMoO5", "space_group": "C2/c", "property": "relaxed structure and formation energy", "method": {"name": "r²SCAN", "program": "dft", "known_error": "On oxides and halides in our tests, it missed measured formation enthalpies by 0.07 eV per atom and volumes by 1% on average. Its competing phases and elements may have used any of our builds. Put on one zero, their energies agreed within 0.13 meV per atom in nine of ten, but about one magnetic run in fifty ended in another state."}, "notes": ["The hull is built from a list of measured and predicted phases of these elements, in the same method. Most of those were relaxed by a learned potential and then loosely by DFT, which in a few left the potential's cell as it was.", "In our tests the cohesive energies of 22 transition metals missed by 0.4 eV per atom on average, and a compound carries its elements' errors in proportion.", "The states at the Fermi level are averaged over about 0.1 eV.", "A label such as O1 counts that element's sites, in the structure's order.", "The formation energy is relative to fcc Ag, fcc Pd (ferromagnetic in r²SCAN, unlike the real metal; the moments lower that metal by about 10 meV per Pd atom), bcc Mo and O₂ molecules.", "Our list of phases has no other structure of this formula, so none was compared.", "Without a U, r²SCAN can turn an insulating oxide or halide with moments into a metal.", "r²SCAN can give a metal moments that are too large, or that the real one lacks, and can choose the wrong order."], "caution": "Some of these results are doubtful; see the notes after them.", "values": {"formation_energy_eV_per_atom": -1.157, "energy_above_hull_meV_per_atom": 111, "cohesive_energy_eV_per_atom": 4.51, "band_gap_eV": 0.0, "states_at_fermi_level_per_eV_per_atom": 0.27, "unenhanced_sommerfeld_coefficient_mJ_per_K2_per_mol_of_atoms": 0.63, "density_g_per_cm3": 5.25, "volume_Å3_per_atom": 15.41, "magnetic_order": "ferromagnetic", "kind_of_order_is_decided_in_this_method": false, "net_moment_μB_per_formula_unit": 1.0, "dimensions_of_bonding": 3, "is_polar": false, "nearest_neighbours_Å": {"Mo–O": 1.76, "Pd–O": 1.9, "Ag–O": 2.19}, "neighbours": {"Ag": "5 O (2 at 2.19, 1 at 2.25 and 2 at 2.74 Å) [2 more O at 3.15 Å]", "Pd": "4 O (2 at 1.90 and 2 at 2.01 Å) [PdO₄ square]", "Mo": "4 O (2 at 1.76 and 2 at 1.79 Å) [MoO₄ tetrahedron]", "O1": "2 Pd at 1.90 Å (125° apart) and 1 Ag at 2.25 Å", "O2": "1 Mo at 1.76 Å and 2 Ag at 2.19 and 2.74 Å", "O3": "1 Mo at 1.79 Å and 1 Pd at 2.01 Å (Mo–O–Pd 139°)"}, "shortest_distances_of_other_pairs_Å": {"Pd–Pd": 3.38, "Ag–Mo": 3.55, "Ag–Pd": 3.55, "Pd–Mo": 3.56, "Ag–Ag": 3.92}, "lowest_mixture_of_other_formulas": [{"formula": "Ag4Mo5O17", "space_group": "P-1", "share_of_atoms": 0.65, "formation_energy_eV_per_atom": -1.674, "structure_is_by_analogy": true}, {"formula": "AgPd3O6", "space_group": "Cmmm", "share_of_atoms": 0.25, "formation_energy_eV_per_atom": -0.489, "structure_is_from": "OQMD"}, {"formula": "PdO", "space_group": "P4_2/mmc", "share_of_atoms": 0.1, "formation_energy_eV_per_atom": -0.586, "structure_is_from": "the Materials Project"}], "energy_above_that_mixture_meV_per_atom": 111}, "structure": {"cell": {"a": 7.011, "b": 11.206, "c": 6.754, "beta": 111.61}, "sites": [["Ag", "4e", 0, 0.2791, 0.25], ["Pd", "4a", 0, 0, 0], ["Mo", "4e", 0, 0.623, 0.25], ["O", "4e", 0, 0.0782, 0.25], ["O", "8f", 0.0929, 0.2835, 0.5966], ["O", "8f", 0.1979, 0.4708, 0.9219]], "relaxed_in": "r²SCAN", "before_relaxation": {"source": "a calculated one from the Alexandria database", "space_group": "C2/c", "cell": {"a": 7.234, "b": 11.617, "c": 6.897, "beta": 112.58}, "sites": [["Ag", "4e", 0, 0.2721, 0.25], ["Pd", "4a", 0, 0, 0], ["Mo", "4e", 0, 0.6222, 0.25], ["O", "4e", 0, 0.0735, 0.25], ["O", "8f", 0.0811, 0.2863, 0.5893], ["O", "8f", 0.2019, 0.4694, 0.9152]]}}, "notes_on_the_results": {"notes": ["DFT reaches this structure both by itself and after a learned potential has taken the relaxation's first steps. No distortion of lower symmetry was looked for, except any that an order of spins or orbitals brings, so the crystal may be unstable against one.", "Through its 5 O, Ag shares edges with 2 Ag, and corners with 2 Pd and 4 Mo. Through its 4 O, Pd shares corners with 2 Ag, 2 Pd (Pd–O–Pd 125°) and 2 Mo. Through its 4 O, Mo shares corners with 4 Ag and 2 Pd.", "The magnetic order is undecided, since the lowest states are too close to rank with confidence.", "It has no gap, as the valence and conduction bands overlap, by at least 0.39 eV."]}, "run_times": {"relaxation_and_ground_state": ["The learned potential PET-MAD, first guess at the structure, which DFT may not use (16 atoms): 11 s on 4 vCPUs (Intel Xeon).", "r²SCAN single point, 3 runs (16 atoms): from 12 s (32 k-points, spin-polarised) to 16 s (5×5×5 k-mesh, light settings) on 4 vCPUs (AMD EPYC), summing to 41 s.", "r²SCAN single point, 19 runs (spin-polarised): from 7 s (16 atoms, 180 k-points, light settings) to 3.5 min (32 atoms, 256 k-points) on 16 vCPUs, summing to 11 min.", "r²SCAN relaxation, 3 runs (spin-polarised): from 29 s (16 atoms, 63 k-points, 8 steps) to 3.5 min (32 atoms, 90 k-points, 11 steps) on 16 vCPUs (AMD EPYC), summing to 4.6 min.", "r²SCAN single point with band energies, 4 runs (16 atoms, 8×8×8 k-mesh, spin-polarised): from 37 s (bands at 52 k-points) to 49 s (bands at 282 k-points) on 16 vCPUs (AMD EPYC), summing to 2.8 min.", "Together these used 4.9 vCPU-hours."]}}